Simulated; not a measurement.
{"formula": "Y2NiAu3", "space_group": "Pmm2", "property": "relaxed structure and formation energy", "method": {"name": "r²SCAN", "program": "our DFT code", "known_error": "On alloys and other crystals with few anions or none in our tests, it missed measured formation enthalpies by 0.05 eV per atom and volumes by 1.5% on average. Its competing phases and elements may have used any of our builds. Put on one zero, their energies agreed within 0.13 meV per atom in nine of ten, but about one magnetic run in fifty ended in another state."}, "notes": ["The values with spin–orbit coupling rest on a further run, with no atom moved. All the others leave it out. In our tests on six compounds, our DFT code and VASP differed by 0.01 eV per atom on average in the coupling's effect on the formation energy.", "The hull is built from a list of measured and predicted phases of these elements, in the same method. Most of those were relaxed by a learned potential and then loosely by DFT, which in a few left the potential's cell as it was.", "In our tests the cohesive energies of 22 transition metals missed by 0.4 eV per atom on average, and a compound carries its elements' errors in proportion.", "The states at the Fermi level are averaged over about 0.1 eV.", "A label such as Y1 counts that element's sites, in the structure's order.", "The formation energy is relative to hcp Y (ferromagnetic in r²SCAN, unlike the real metal; the moments lower that metal by about 40 meV per Y atom), ferromagnetic fcc Ni and fcc Au.", "Our list of phases has no other structure of this formula, so none was compared."], "caution": "Some of these results are doubtful; see the notes after them.", "values": {"formation_energy_eV_per_atom": -0.688, "energy_above_hull_meV_per_atom": 114, "cohesive_energy_eV_per_atom": 4.55, "band_gap_eV": 0.0, "states_at_fermi_level_per_eV_per_atom": 0.64, "unenhanced_sommerfeld_coefficient_mJ_per_K2_per_mol_of_atoms": 1.51, "density_g_per_cm3": 10.99, "volume_Å3_per_atom": 20.84, "magnetic_order": "none", "formation_energy_with_spin_orbit_eV_per_atom": -0.71, "band_gap_with_spin_orbit_eV": 0.0, "states_at_fermi_level_with_spin_orbit_per_eV_per_atom": 0.63, "dimensions_of_bonding": 3, "is_polar": true, "nearest_neighbours_Å": {"Ni–Au": 2.51, "Au–Au": 2.73, "Y–Ni": 2.97, "Y–Au": 3.05}, "neighbours": {"Y1": "10 Au (4 at 3.05, 4 at 3.08 and 2 at 3.65 Å), 2 Ni at 3.29 Å and 2 Y at 3.57 Å", "Y2": "4 Ni at 2.97 Å, 8 Au (4 at 3.05, 2 at 3.12 and 2 at 3.61 Å) and 2 Y at 3.57 Å", "Ni": "3 Au at 2.51 Å and 6 Y (4 at 2.97 and 2 at 3.29 Å)", "Au1": "1 Ni at 2.51 Å, 2 Au at 2.73 Å and 6 Y (4 at 3.05 and 2 at 3.65 Å) [2 more Au at 3.57 Å]", "Au2": "2 Ni at 2.51 Å (111° apart), 1 Au at 2.76 Å and 6 Y (4 at 3.05 and 2 at 3.12 Å)", "Au3": "3 Au (2 at 2.73 and 1 at 2.76 Å) and 6 Y (4 at 3.08 and 2 at 3.61 Å) [2 more Au at 3.57 Å]"}, "shortest_distances_of_other_pairs_Å": {"Ni–Ni": 3.57}, "lowest_mixture_of_other_formulas": [{"formula": "Y7Au10", "space_group": "Cmce", "share_of_atoms": 0.425, "formation_energy_eV_per_atom": -0.939, "structure_is_by_analogy": true}, {"formula": "YAu2", "space_group": "I4/mmm", "share_of_atoms": 0.375, "formation_energy_eV_per_atom": -0.919, "structure_is_from": "the Materials Project"}, {"formula": "YNi5", "space_group": "P6/mmm", "share_of_atoms": 0.2, "formation_energy_eV_per_atom": -0.292, "structure_is_from": "the Materials Project"}], "energy_above_that_mixture_meV_per_atom": 114}, "structure": {"cell": {"a": 3.569, "b": 4.145, "c": 8.454}, "sites": [["Y", "1a", 0, 0, 0], ["Y", "1b", 0, 0.5, 0.4625], ["Ni", "1c", 0.5, 0, 0.327], ["Au", "1c", 0.5, 0, 0.6236], ["Au", "1d", 0.5, 0.5, 0.1598], ["Au", "1d", 0.5, 0.5, 0.8332]], "relaxed_in": "r²SCAN", "before_relaxation": {"source": "a guess, made by putting other elements into a known structure and scaling its cell", "space_group": "Pmm2", "cell": {"a": 3.942, "b": 4.359, "c": 7.446}, "sites": [["Y", "1a", 0, 0, 0], ["Y", "1b", 0, 0.5, 0.4812], ["Ni", "1c", 0.5, 0, 0.3192], ["Au", "1c", 0.5, 0, 0.6528], ["Au", "1d", 0.5, 0.5, 0.1587], ["Au", "1d", 0.5, 0.5, 0.8224]]}}, "notes_on_the_results": {"notes": ["DFT reaches this structure both by itself and after a learned potential has taken the relaxation's first steps. No distortion of lower symmetry was looked for, except any that an order of spins or orbitals brings, so the crystal may be unstable against one.", "In a separate calculation of its elastic constants at 0 K, a strain lowered the structure's energy, so it came out mechanically unstable. These values are for it undistorted.", "The crystal's relaxation moved far from the starting structure.", "No lower state came from starting with parallel or opposed spins."]}, "run_times": {"relaxation_and_ground_state": ["The learned potential PET-OMat, first guess at the structure, which DFT may not use (6 atoms): 10 s on 4 vCPUs (AMD EPYC).", "Our DFT code, r²SCAN single point, 16 runs: from 9 s (6 atoms, 252 k-points, light settings) to 48 s (12 atoms, 140 k-points, spin-polarised, light settings) on 4 vCPUs (AMD EPYC), summing to 6.5 min.", "Our DFT code, r²SCAN relaxation, 5 runs (6 atoms): from 11 s (120 k-points, 3 steps) to 50 s (320 k-points, 9 steps) on 4 vCPUs (AMD EPYC), summing to 2.4 min.", "Our DFT code, r²SCAN relaxation (6 atoms, 700 k-points, 5 steps): 19 s on 16 vCPUs (AMD EPYC).", "Our DFT code, r²SCAN single point with band energies (6 atoms, 336 k-points, bands at 314 k-points): 9 s on 16 vCPUs (AMD EPYC).", "Our DFT code, r²SCAN single point with density of states (6 atoms, 160 k-points, 1,280-point k-mesh for the density of states): 26 s on 4 vCPUs (AMD EPYC).", "Our DFT code, r²SCAN+SOC single point with density of states (6 atoms, 160 k-points, 1,280-point k-mesh for the density of states): 28 s on 16 vCPUs (AMD EPYC).", "Together these used 53 vCPU-minutes."]}}